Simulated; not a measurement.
{"formula": "CaCoTeO5", "space_group": "C2/c", "property": "band gap", "method": {"name": "HSE06, without phonons or spin–orbit coupling, but for the values that name the coupling", "program": "dft", "known_error": "In our tests on 44 magnetic insulators of 3d metals, HSE06 missed the measured gap, mostly an edge of absorption, by 0.7 eV on average, and was usually too wide."}, "notes": ["Whether the gap is direct is judged in the zone of the magnetic cell, which is twice as large as the crystal's primitive cell and folds its bands.", "Excitations within a partly filled d shell can absorb light far below this gap.", "That is with the moments along c, and is only an estimate, since a magnet's band edges may be other states in the two methods.", "The remaining notes are on the crystal's structure and ground state.", "r²SCAN+U can choose the wrong magnetic order, or give one to a crystal that really has none."], "structure": {"cell": {"a": 6.667, "b": 9.292, "c": 7.41, "beta": 114.43}, "sites": [["Ca", "4e", 0, 0.33, 0.25], ["Co", "4e", 0, 0.6884, 0.25], ["Te", "4a", 0, 0, 0], ["O", "4e", 0, 0.0708, 0.25], ["O", "8f", 0.097, 0.193, 0.5868], ["O", "8f", 0.198, 0.4559, 0.9195]], "relaxed_in": "r²SCAN+U (U = 2.3 eV on Co)", "starting_structure": "a calculated one from the Alexandria database"}, "values": {"band_gap_eV": 2.74, "gap_type": "indirect, but nearly direct", "least_direct_gap_eV": 2.76, "band_gap_with_spin_orbit_eV": 2.74, "sizes_of_the_largest_moments_within_atomic_spheres_μB": {"Co": 2.49}}, "ground_state": {"method": "r²SCAN+U", "program": "dft", "energy_above_hull_meV_per_atom": 16, "band_gap_eV": 1.9, "band_gap_with_spin_orbit_eV": 1.91, "magnetic_order": "antiferromagnetic"}, "notes_on_the_results": {"notes": ["Spin–orbit coupling doesn't change the gap in r²SCAN+U on this structure, and so is taken not to change HSE06's."]}, "run_times": {"this_property": ["HSE06 single point with band energies (32 atoms, 3×3×3 k-mesh, bands at 8 k-points, spin-polarised): 2.4 min on 16 vCPUs (AMD EPYC)."]}}